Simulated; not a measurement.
{"formula": "HfGa2Al8", "space_group": "Immm", "property": "electric field gradients and quadrupole couplings", "method": {"name": "r²SCAN", "program": "dft", "known_error": "In our tests on 74 crystals, 83 quadrupole couplings of various elements lay typically 10% from the measured ones, and within 25% four times in five, though small ones can be far off."}, "notes": ["The gradients are for atoms at rest. Vzz is the tensor's principal value of largest size. A coupling is the size of eQVzz/h, for the isotope's tabulated quadrupole moment Q (Stone, IAEA, INDC(NDS)-0833, 2021). A site's number counts its element's sites in the structure's order.", "Spin–orbit coupling is left out, which can move the gradients at and beside Hf. In our tests it moved some heavy elements' by next to nothing, and Bi's in Bi₂Se₃ by over half."], "caution": "Some of these results are doubtful; see the notes after them.", "structure": {"cell": {"a": 3.872, "b": 8.157, "c": 12.142}, "sites": [["Hf", "2a", 0, 0, 0], ["Ga", "4i", 0, 0, 0.3608], ["Al", "4h", 0, 0.2473, 0.5], ["Al", "4j", 0.5, 0, 0.1781], ["Al", "8l", 0, 0.2513, 0.1662]], "relaxed_in": "r²SCAN", "starting_structure": "a calculated one from the Alexandria database"}, "values": {"sites": {"Hf": {"Vzz_1e21_V_per_m2": 7.1, "asymmetry": 0.63, "isotope": "177Hf", "quadrupole_coupling_size_MHz": 579, "highest_NQR_line_MHz": 119}, "Ga": {"Vzz_1e21_V_per_m2": -7.82, "asymmetry": 0.21, "isotope": "69Ga", "quadrupole_coupling_size_MHz": 32.3, "highest_NQR_line_MHz": 16.3}, "Al1": {"Vzz_1e21_V_per_m2": 1.56, "asymmetry": 0.07, "Vzz_axis": "along c", "isotope": "27Al", "quadrupole_coupling_size_MHz": 5.53, "highest_NQR_line_MHz": 1.66}, "Al2": {"Vzz_1e21_V_per_m2": -0.49, "asymmetry": 0.76, "Vzz_axis": "along a", "isotope": "27Al", "quadrupole_coupling_size_MHz": 1.73, "highest_NQR_line_MHz": 0.475}, "Al3": {"Vzz_1e21_V_per_m2": -2.57, "asymmetry": 0.72, "Vzz_axis": "along its bonds to Al and Hf", "isotope": "27Al", "quadrupole_coupling_size_MHz": 9.1, "highest_NQR_line_MHz": 2.52}}}, "ground_state": {"method": "r²SCAN", "program": "dft", "energy_above_hull_meV_per_atom": 67, "magnetic_order": "none"}, "notes_on_the_results": {"notes": ["By Löwdin's projections, Al1's p orbital along the axis of Vzz holds 0.62 electrons, and the two across it 0.72 each on average; Al2's p orbital along the axis of Vzz holds 0.72 electrons, and the two across it 0.68 each on average; Al3's p orbital along the axis of Vzz holds 0.78 electrons, and the two across it 0.63 each on average. These counts move charge from anions to cations, so they compare only between sites with like neighbours, and to about 0.03 electron. In our tests an imbalance of under 0.2 electron followed the gradient poorly.", "At Hf and Ga, a coarser mesh of k-points may change the gradient by up to a quarter, or by 0.04 × 10²¹ V/m² where it is small."]}, "run_times": {"this_property": ["r²SCAN single point with electric field gradients (11 atoms, 1,080 k-points): 9 s on 16 vCPUs (AMD EPYC).", "r²SCAN single point with electric field gradients (11 atoms, 432 k-points): 15 s on 4 vCPUs (AMD EPYC).", "r²SCAN single point (11 atoms, 432 k-points): 23 s on 4 vCPUs (AMD EPYC).", "Together these used 4.9 vCPU-minutes."]}}